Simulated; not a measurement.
{"formula": "Zr3CuZn3", "space_group": "Imm2", "property": "magnetic ground state among collinear orders", "method": {"name": "r²SCAN", "program": "dft", "known_error": "On metals with no moment on V to Ni or in an f shell in our tests, it told rightly whether a magnet has a net moment or is an antiferromagnet in 4 of 7, gave moments to 7 of 18 that have no magnetic order, and made weak magnets' moments several times too large. Its competing phases and elements may have used any of our builds. Put on one zero, their energies agreed within 0.13 meV per atom in nine of ten, but about one magnetic run in fifty ended in another state."}, "notes": ["The moments are spins alone, and a site's is that within a sphere whose radius is about 0.4 of its atom's shortest bond.", "A label such as Zr1 counts that element's sites, in the structure's order."], "caution": "Some of these results are doubtful; see the notes after them.", "structure": {"cell": {"a": 3.244, "b": 4.208, "c": 18.181}, "sites": [["Zr", "2a", 0, 0, 0], ["Zr", "2a", 0, 0, 0.3955], ["Zr", "2b", 0, 0.5, 0.1922], ["Cu", "2b", 0, 0.5, 0.629], ["Zn", "2a", 0, 0, 0.5564], ["Zn", "2a", 0, 0, 0.836], ["Zn", "2b", 0, 0.5, 0.7616]], "relaxed_in": "r²SCAN", "starting_structure": "a calculated one from the Alexandria database"}, "values": {"magnetic_order": "ferromagnetic", "kind_of_order_is_decided_in_this_method": true, "net_moment_μB_per_formula_unit": 1.69, "magnetisation_T": 0.16, "site_moments_μB": {"Zr1": 0.28, "Zr2": 0.26, "Zr3": 0.29, "Cu": 0.05}, "spin_polarisation_at_fermi_level_percent": -11, "list_of_orders": [{"order": "parallel spins", "energy_meV_per_magnetic_atom": 0}, {"order": "no moments", "energy_meV_per_magnetic_atom": 21}]}, "ground_state": {"method": "r²SCAN", "program": "dft", "energy_above_hull_meV_per_atom": 65}, "notes_on_the_results": {"notes": ["By their coarse meshes of k-points, the list's energies can be several meV off.", "The polarisation is averaged over about 0.1 eV, and is negative since it favours the minority spin.", "DFT often gives a metal weak moments that the real one lacks, so this one's may not be real.", "This is the lowest state found from eight collinear starts. The list's distances and energies, per Zr, are from rougher runs with fewer k-points, on the structure relaxed from parallel spins. With the two compared states relaxed and with the full k-points, the best other state lies 17.9 meV per Zr higher."]}}